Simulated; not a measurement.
{"material": "amorphous Ga₀.₇Ba₀.₃O₁.₃₅ on Si", "family": "amorphous insulators on silicon, germanium and other cubic channels", "design": {"channel": "Si", "host": "Ga", "guest": "Ba", "share": 0.3, "nitrogen": 0}, "what": "one cell of amorphous Ga₀.₇Ba₀.₃O₁.₃₅", "formula": "Ba14Ga34O65", "method": "Quenched from the melt with the learned potential PET-MAD, which also gave the vibrations, and relaxed with its cell in r²SCAN (our DFT code). The gap with vibrations is from one snapshot, so its difference from the gap at rest is noisy. A gap is at Γ. It passes over one filled level for every 20 anions, and up to as many empty ones that are spread over fewer than ten atoms. The optical permittivity is from r²SCAN in VASP.", "check_against_measurements": {"summary": "This method failed its check, against internal photoemission from one group on 12 channels and photoemission from seven groups on silicon. Between channels, a change in the insulator's conduction edge over the channel's valence edge was 0.68 eV off (root mean square), where 0.5 was allowed and predicting no change gives 0.70. A change of insulator was 0.69 eV off for electrons, against 0.64, and 0.87 for holes, against 0.92. Without silica, both were about twice as far off as predicting no change. Against internal photoemission, the conduction edges of insulators other than silica lay 0.5 eV too low on silicon, on average, and 0.5 eV too high on germanium. Barriers for holes were 0.7 eV too high on average, and Al₂O₃'s and HfO₂'s on silicon 0.9 to 2.3 eV too high. Nine of the alloy channels weren't compared, SiGe among them. The channel's gap, which the barrier for electrons subtracts, is unchecked, as are the density, the permittivity and the bonds.", "properties": {}}, "caveats": ["By our own rule, a cell is partly crystallised if its cations' strongest Bragg peak is over half a perfect crystal's. Glassy ones have 0.15 to 0.4 of it, and some lie between.", "The hybrid's gaps of these glasses can miss those of real films by about 2 eV either way. Silica's is 9.9 eV against a measured 8.9 (Afanas'ev and Stesmans, 2000)."], "quench_ps": 14.4, "partly_crystallised": false, "density_g_cm3": 5.045, "optical_permittivity_zz": 3.25, "gap_ev": {"r2scan": 2.997, "hse06": 4.072, "dielectric_dependent_pbe0": 5.354, "dielectric_dependent_pbe0_with_vibrations": 5.299}, "cations": {"Ba": {"anions_around": 6.357, "median_bond_angstrom": 2.779}, "Ga": {"anions_around": 4.059, "median_bond_angstrom": 1.86}}, "largest_force_left_ev_angstrom": 0.04, "structure_from_learned_potential": {"lattice_angstrom": [[12.081, 0.0, 0.0], [0.0, 12.081, 0.0], [0.0, 0.0, 12.081]], "sites_fractional": [["O", 0.0262, 0.1146, 0.8537], ["O", 0.8783, 0.9573, 0.0158], ["O", 0.2453, 0.7663, 0.4361], ["O", 0.4197, 0.7527, 0.3179], ["Ga", 0.5984, 0.9984, 0.8367], ["Ga", 0.8047, 0.1641, 0.4116], ["Ba", 0.9519, 0.4809, 0.0111], ["Ga", 0.4105, 0.9404, 0.0693], ["O", 0.2675, 0.1698, 0.2402], ["Ga", 0.3402, 0.2827, 0.3183], ["O", 0.7971, 0.56, 0.2726], ["Ga", 0.5999, 0.2721, 0.3858], ["Ga", 0.1926, 0.4813, 0.8706], ["O", 0.897, 0.6252, 0.6223], ["O", 0.6641, 0.2843, 0.8055], ["Ga", 0.8256, 0.7258, 0.5348], ["Ba", 0.3806, 0.7226, 0.6724], ["O", 0.1345, 0.6776, 0.6283], ["O", 0.6388, 0.734, 0.2565], ["Ba", 0.6535, 0.903, 0.4434], ["O", 0.7443, 0.3124, 0.3531], ["Ba", 0.5329, 0.4221, 0.1328], ["O", 0.3032, 0.9247, 0.1763], ["Ga", 0.778, 0.0528, 0.9585], ["O", 0.0564, 0.1015, 0.1044], ["O", 0.0484, 0.9195, 0.5681], ["Ga", 0.7774, 0.3092, 0.8993], ["Ga", 0.3693, 0.8574, 0.429], ["O", 0.3353, 0.3954, 0.2153], ["O", 0.6269, 0.0406, 0.9905], ["O", 0.1044, 0.9055, 0.965], ["O", 0.5131, 0.8294, 0.0746], ["O", 0.472, 0.2344, 0.9855], ["Ga", 0.5581, 0.1488, 0.0779], ["O", 0.2467, 0.5167, 0.0134], ["O", 0.2238, 0.7417, 0.958], ["O", 0.8584, 0.2507, 0.5361], ["O", 0.8604, 0.0269, 0.4577], ["O", 0.527, 0.477, 0.905], ["Ga", 0.9954, 0.0826, 0.2413], ["Ga", 0.3513, 0.0477, 0.2553], ["Ga", 0.4912, 0.4868, 0.4907], ["Ga", 0.2301, 0.4885, 0.1688], ["Ga", 0.6728, 0.6143, 0.3479], ["O", 0.5843, 0.8506, 0.8276], ["O", 0.8936, 0.3438, 0.1863], ["O", 0.3466, 0.9807, 0.9411], ["O", 0.1481, 0.3363, 0.8693], ["Ga", 0.5008, 0.7274, 0.192], ["O", 0.9078, 0.7723, 0.4087], ["Ga", 0.0327, 0.3272, 0.2646], ["Ga", 0.013, 0.027, 0.9783], ["Ga", 0.3167, 0.6463, 0.364], ["O", 0.4705, 0.8648, 0.5377], ["O", 0.6676, 0.6726, 0.991], ["O", 0.9746, 0.4091, 0.3886], ["O", 0.9841, 0.6965, 0.0397], ["Ga", 0.9584, 0.9125, 0.4404], ["Ba", 0.8912, 0.0607, 0.6676], ["O", 0.7494, 0.5646, 0.7963], ["Ga", 0.9828, 0.3329, 0.5489], ["Ga", 0.3399, 0.6396, 0.9887], ["O", 0.8228, 0.1944, 0.9987], ["Ba", 0.7924, 0.7704, 0.7955], ["O", 0.5135, 0.1, 0.7716], ["O", 0.548, 0.3446, 0.5107], ["O", 0.7868, 0.8539, 0.6021], ["Ga", 0.1048, 0.8221, 0.6734], ["O", 0.6529, 0.2386, 0.1494], ["O", 0.0388, 0.9553, 0.3141], ["O", 0.0696, 0.5727, 0.843], ["Ga", 0.067, 0.7384, 0.9215], ["Ba", 0.7281, 0.4438, 0.6381], ["O", 0.2075, 0.6075, 0.2612], ["O", 0.0678, 0.237, 0.6428], ["Ba", 0.4708, 0.1444, 0.5709], ["O", 0.4254, 0.3159, 0.7467], ["O", 0.4865, 0.253, 0.2928], ["O", 0.5052, 0.5293, 0.6419], ["O", 0.008, 0.7855, 0.7889], ["Ga", 0.4529, 0.4656, 0.7741], ["Ba", 0.253, 0.3884, 0.6147], ["Ga", 0.8357, 0.4226, 0.3101], ["Ba", 0.2451, 0.2074, 0.0289], ["Ba", 0.1641, 0.0921, 0.4711], ["Ba", 0.1376, 0.8106, 0.1795], ["O", 0.231, 0.8765, 0.7403], ["O", 0.7454, 0.4258, 0.9962], ["O", 0.2992, 0.2593, 0.4617], ["Ga", 0.521, 0.2398, 0.8386], ["Ba", 0.8074, 0.7735, 0.1305], ["O", 0.7026, 0.6506, 0.4899], ["O", 0.3463, 0.538, 0.4657], ["Ga", 0.8001, 0.2253, 0.151], ["O", 0.844, 0.1195, 0.2532], ["O", 0.9052, 0.337, 0.8193], ["O", 0.4726, 0.0521, 0.1578], ["O", 0.4305, 0.6923, 0.8827], ["Ba", 0.0596, 0.6165, 0.4367], ["Ga", 0.0261, 0.591, 0.6949], ["O", 0.5574, 0.5174, 0.3544], ["O", 0.1064, 0.3997, 0.1581], ["O", 0.0454, 0.4599, 0.6064], ["Ga", 0.0346, 0.2582, 0.7987], ["O", 0.4187, 0.6221, 0.12], ["O", 0.3069, 0.5213, 0.7817], ["Ga", 0.5512, 0.7579, 0.9411], ["Ga", 0.6682, 0.5338, 0.915], ["Ga", 0.2393, 0.8893, 0.8898], ["O", 0.0459, 0.1967, 0.3328], ["O", 0.7514, 0.0163, 0.8139], ["O", 0.3553, 0.0069, 0.3999], ["O", 0.6528, 0.1347, 0.4411]]}, "structure_after_r2scan": {"lattice_angstrom": [[12.521, -0.125, -0.19], [-0.125, 11.978, 0.0], [-0.19, 0.0, 11.707]], "sites_fractional": [["O", 0.0272, 0.1127, 0.8509], ["O", 0.879, 0.9532, 0.0131], ["O", 0.2587, 0.7705, 0.4435], ["O", 0.4335, 0.7566, 0.3327], ["Ga", 0.6017, 0.9956, 0.837], ["Ga", 0.7978, 0.1626, 0.4122], ["Ba", 0.9537, 0.4774, 0.0029], ["Ga", 0.4108, 0.9354, 0.0662], ["O", 0.2691, 0.1612, 0.2307], ["Ga", 0.3391, 0.2775, 0.3129], ["O", 0.7917, 0.5645, 0.2756], ["Ga", 0.5992, 0.2714, 0.3777], ["Ga", 0.196, 0.481, 0.8694], ["O", 0.9042, 0.607, 0.6074], ["O", 0.6616, 0.286, 0.7979], ["Ga", 0.8334, 0.7177, 0.5332], ["Ba", 0.3695, 0.7222, 0.6727], ["O", 0.1306, 0.6798, 0.6217], ["O", 0.6414, 0.7401, 0.2607], ["Ba", 0.6528, 0.894, 0.459], ["O", 0.7399, 0.3219, 0.3626], ["Ba", 0.5207, 0.4234, 0.1292], ["O", 0.3108, 0.9137, 0.1778], ["Ga", 0.7778, 0.0499, 0.9629], ["O", 0.0519, 0.1082, 0.1039], ["O", 0.0424, 0.9217, 0.5635], ["Ga", 0.7782, 0.3066, 0.8904], ["Ga", 0.3784, 0.864, 0.4372], ["O", 0.3259, 0.3908, 0.2082], ["O", 0.6327, 0.0412, 0.9963], ["O", 0.102, 0.9081, 0.9668], ["O", 0.5137, 0.8302, 0.0749], ["O", 0.4779, 0.2338, 0.9864], ["Ga", 0.5608, 0.1471, 0.0831], ["O", 0.2486, 0.5207, 0.0151], ["O", 0.2217, 0.7449, 0.9592], ["O", 0.861, 0.2447, 0.538], ["O", 0.8461, 0.0188, 0.453], ["O", 0.5341, 0.4802, 0.9031], ["Ga", 0.9901, 0.0922, 0.2413], ["Ga", 0.3555, 0.0449, 0.2531], ["Ga", 0.4883, 0.4854, 0.4868], ["Ga", 0.2269, 0.4914, 0.172], ["Ga", 0.6704, 0.6142, 0.349], ["O", 0.592, 0.8456, 0.8298], ["O", 0.8896, 0.3523, 0.1871], ["O", 0.3371, 0.9863, 0.9426], ["O", 0.1446, 0.3366, 0.8714], ["Ga", 0.5042, 0.7323, 0.1999], ["O", 0.9067, 0.7676, 0.4005], ["Ga", 0.0247, 0.3354, 0.2681], ["Ga", 0.0094, 0.0256, 0.9784], ["Ga", 0.3228, 0.6527, 0.3642], ["O", 0.4736, 0.8777, 0.5547], ["O", 0.6671, 0.6691, 0.996], ["O", 0.9667, 0.412, 0.3957], ["O", 0.9863, 0.6944, 0.0402], ["Ga", 0.9477, 0.9128, 0.4363], ["Ba", 0.8932, 0.0554, 0.6691], ["O", 0.7567, 0.5649, 0.7973], ["Ga", 0.9819, 0.3311, 0.5488], ["Ga", 0.3371, 0.6478, 0.9957], ["O", 0.8199, 0.1952, 0.9982], ["Ba", 0.7966, 0.7735, 0.8083], ["O", 0.5143, 0.0955, 0.7742], ["O", 0.5481, 0.3452, 0.5054], ["O", 0.8036, 0.8456, 0.607], ["Ga", 0.0998, 0.8233, 0.669], ["O", 0.6521, 0.2407, 0.1605], ["O", 0.0279, 0.9605, 0.312], ["O", 0.0774, 0.5726, 0.8424], ["Ga", 0.069, 0.73, 0.9201], ["Ba", 0.7255, 0.4423, 0.6292], ["O", 0.2138, 0.6186, 0.2583], ["O", 0.0667, 0.2325, 0.6395], ["Ba", 0.4706, 0.1416, 0.5661], ["O", 0.426, 0.3134, 0.7452], ["O", 0.4811, 0.2524, 0.287], ["O", 0.5023, 0.5329, 0.6406], ["O", 0.0076, 0.7791, 0.7844], ["Ga", 0.4529, 0.4653, 0.7725], ["Ba", 0.2527, 0.3829, 0.61], ["Ga", 0.832, 0.4269, 0.3135], ["Ba", 0.2509, 0.1938, 0.0146], ["Ba", 0.1663, 0.0867, 0.4712], ["Ba", 0.1353, 0.8208, 0.1811], ["O", 0.2232, 0.8822, 0.7364], ["O", 0.7507, 0.4207, 0.9939], ["O", 0.3025, 0.2532, 0.4597], ["Ga", 0.5245, 0.2392, 0.8368], ["Ba", 0.8155, 0.7616, 0.1465], ["O", 0.7041, 0.651, 0.4954], ["O", 0.3481, 0.5344, 0.4597], ["Ga", 0.7941, 0.2355, 0.1491], ["O", 0.8459, 0.132, 0.2544], ["O", 0.9047, 0.3302, 0.813], ["O", 0.473, 0.0491, 0.1576], ["O", 0.4254, 0.6967, 0.8872], ["Ba", 0.0627, 0.6165, 0.4259], ["Ga", 0.0293, 0.5874, 0.6893], ["O", 0.5533, 0.5226, 0.3491], ["O", 0.0944, 0.424, 0.1716], ["O", 0.0565, 0.4546, 0.6085], ["Ga", 0.0335, 0.2577, 0.7959], ["O", 0.4184, 0.6258, 0.1285], ["O", 0.3091, 0.5156, 0.7811], ["Ga", 0.5526, 0.7514, 0.9431], ["Ga", 0.6741, 0.5312, 0.9147], ["Ga", 0.2302, 0.8934, 0.8908], ["O", 0.051, 0.2046, 0.3355], ["O", 0.7483, 0.0179, 0.8117], ["O", 0.357, 0.0115, 0.404], ["O", 0.6509, 0.134, 0.4351]]}, "run_times": ["r²SCAN and HSE06 on the channel's crystal in our DFT code (8 atoms): 26 s on 16 vCPUs (Intel Xeon).", "melt, quench and vibrations of the glass with PET-MAD, 6 runs (113 atoms): 2,467 to 2,678 s each on 4 vCPUs (AMD EPYC).", "r²SCAN relaxation of the glass in our DFT code, 6 runs (113 atoms): 236 to 598 s each on 16 vCPUs (AMD EPYC, Intel Xeon).", "levels of the glass in our DFT code, once with HSE06 and twice with dielectric-dependent PBE0, 6 runs (113 atoms): 511 to 1,018 s each on 16 vCPUs (AMD EPYC, Intel Xeon).", "melt and quench of the insulator on the channel with PET-MAD, 10 runs (231 atoms): 974 to 4,898 s each on 16 vCPUs (AMD EPYC, Intel Xeon).", "r²SCAN relaxation of the stack in our DFT code, 10 runs (231 atoms): 194 to 571 s each on 16 vCPUs (AMD EPYC, Intel Xeon)."]}